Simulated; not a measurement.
{"formula": "CeNiBr6", "space_group": "P-31m", "property": "refractive index and optical absorption", "method": {"name": "r²SCAN+U+rVV10 by independent particles, moved to HSE06's gap, without excitons, local fields, phonons or spin–orbit coupling", "program": "dft", "known_error": "We have no test on magnets, and in our tests on 54 other crystals with direct gaps over 1.2 eV, it missed the refractive index measured below the gap by 3% on average."}, "notes": ["The onsets share the error of HSE06's gap. In our tests on 44 magnetic insulators of 3d metals, HSE06 missed the measured gap, mostly an edge of absorption, by 0.7 eV on average, and was usually too wide.", "The remaining notes are on the crystal's structure and ground state.", "r²SCAN leaves the 4f electron of trivalent Ce at the Fermi level, which can make an insulator a metal. A partly filled 4f shell has several states in r²SCAN, and a calculation can end in one that is up to 0.1 eV per atom above the lowest.", "In our tests on five chlorides and bromides, the gap in r²SCAN with a U was up to 1.5 eV too narrow.", "r²SCAN+U+rVV10 can choose the wrong magnetic order, or give one to a crystal that really has none."], "caution": "Some of these results are doubtful; see the notes after them.", "structure": {"cell": {"a": 6.616, "c": 6.618}, "sites": [["Ce", "1a", 0, 0, 0], ["Ni", "1b", 0, 0, 0.5], ["Br", "6k", 0.318, 0, 0.2746]], "relaxed_in": "r²SCAN+U+rVV10 (U = 2.4 eV on Ni)", "starting_structure": "a calculated one from the Alexandria database"}, "values": {"refractive_index_at_long_wavelengths": 2.07, "electronic_permittivity": 4.29, "refractive_index_at_589_nm": 2.25, "refractive_index_at_589_nm_by_polarisation": {"across c": 2.15, "along c": 2.45}, "birefringence_at_long_wavelengths": 0.192, "birefringence_at_589_nm": 0.296, "abbe_number": null, "onset_of_direct_absorption_at_1_per_μm_eV": 2.47, "onset_above_band_gap_eV": 0.19, "onset_of_direct_absorption_at_10_per_μm_eV": 2.71, "direct_absorption_at_589_nm_per_μm": 0, "efficiency_of_an_ideal_solar_cell_0.5_μm_thick_by_direct_absorption_percent": 12.2}, "ground_state": {"method": "r²SCAN+U+rVV10", "program": "dft", "energy_above_hull_meV_per_atom": 60, "magnetic_order": "antiferromagnetic"}, "notes_on_the_results": {"notes": ["Every transition is moved up by 1.17 eV, which makes the least direct gap 2.31 eV, as in HSE06. The band gap in HSE06 is 2.27 eV, and without phonons nothing is absorbed between the two.", "The transition across r²SCAN+U+rVV10's least direct gap is forbidden or nearly so: its Kane energy 2|p|²/m is under 0.01 eV. No transition at that point up to 3.0 eV higher has a mean Kane energy of 1 eV.", "Some polarisation reaches 1 per μm at 2.45 eV, and at 2.54 eV all of them do, a spread of 0.10 eV. By axis, it is first reached at 2.53 eV across c and 2.45 eV along c.", "Up to 9 eV, the mean ε₂, smoothed by 0.1 eV, has peaks of 3.0 at 4.5 eV, 3.9 at 6.4 eV and 2.3 at 7.8 eV.", "The mean index rises by 0.3546 from 656 to 486 nm, for an Abbe number of 3.5, which doesn't count, since the crystal absorbs at or near those wavelengths.", "Sunlight (AM1.5G) offers 9.4 mA/cm² above the band gap of 2.27 eV, of which a film 500 nm thick on a mirror, with no reflection at its front, absorbs 6.7. With only the radiative loss of a perfect absorber with that gap, a film's efficiency would be 12.2%. That is as uncertain as the absorption near the edge.", "The shift exceeds the gap that it corrects, so the strength of the absorption near the edge is uncertain. Where that absorption is strong, the index is uncertain too, even at long wavelengths. In a magnet one shift for all transitions is crude, and those within an ion's own shell, which colour many such crystals, are missing. Local fields would lower the index and the absorption most for light polarised perpendicular to its chains. r²SCAN+U+rVV10 misplaces the f levels of Ce, so the transitions from or to them are unreliable.", "The order of its spins splits polarisations that the given structure makes alike, so the spread of the onsets is unsure, and the birefringence may owe something to that order.", "The remaining notes are on the crystal's structure and ground state.", "Its Ce comes out tetravalent, with no moment, which is doubtful in a compound without N, O, F or Cl: in our tests Ce was trivalent in all 30 such compounds that had a gap and a measured structure, though most of their formulas ask for that. So the real crystal, if it exists, may have moments on Ce, and then a narrower gap or none, whatever the method's usual error."]}, "run_times": {"this_property": ["HSE06 single point with band energies (16 atoms, 18 k-points, bands at 6 k-points, spin-polarised): 7.2 min on 32 vCPUs (Intel Xeon).", "r²SCAN+U+rVV10 single point with independent-particle optics, 2 runs (16 atoms, 96 k-points, spin-polarised): 81 s (1 k-point for the optics, 60 empty bands) and 18 min (122 empty bands, k·p interpolation between the k-points) on 16 vCPUs (Intel Xeon).", "Together these used 9.1 vCPU-hours."]}}